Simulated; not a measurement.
{"series": "Binding of C₆H₄O₂²⁻, to give Y(III) with n × catecholate, at a net charge of +3 − 2n", "what_changes": "the number of ligands, n", "about": "These values are gathered from the members' own records, and the series may have further members that aren't given here. A pair of members is compared in the methods that have both. The methods disagree on it if two put it in opposite orders, each by more than any stated margin, and it's otherwise too close to tell if one is within that margin. Signs are counted likewise. A percentage is null where the mean size is within the margin. Agreement between methods doesn't show that they're right.", "quantities": [{"quantity": "log₁₀ K of binding, with 12 outer waters", "methods_and_checks": ["Single points in def2-TZVPD and SMD water, with any CCSD(T) in a local approximation (DLPNO) and near its basis limit, on B3LYP-D4's structures and vibrations of the lowest forms that a learned potential proposed, at 25 °C. Any CCSD(T) has ωB97M-V's outer waters. All methods share their arrangements, which scatter by about 6 kJ/mol a solute, so small differences between members may be chance. Against 553 binding constants that were measured, or follow from measured constants, ωB97M-V's values with 12 outer waters were 2.5 powers of ten off on average (50% of their mean size), with a mean error of +1.8. The other methods' average misses were: PBE0-D3(BJ) 3.3, r²SCAN-D4 2.9, CCSD(T) 2.5 (on 131). Between like-charged cases that differ only in the ion or the ligand, the 2741 changes were off by 67% of their measured mean size, and 92% of the 1754 of a power of ten or more had the right sign. Within one oxidation state, the 2708 changes were off by 67% of their measured mean size, and 92% of the 1736 of a power of ten or more had the right sign. The check of ωB97M-V, whose marks were 2 powers of ten, 50% and 85%, was missed."], "members": [{"member": "n = 1", "note": "[Y(H₂O)₈]³⁺ + C₆H₄O₂²⁻ ⇌ [Y(C₆H₄O₂)(H₂O)₆]⁺ + 2 H₂O.", "ωB97M-V": 17.3, "PBE0-D3(BJ)": 17.6, "r²SCAN-D4": 16.1}, {"member": "n = 2", "note": "[Y(C₆H₄O₂)(H₂O)₆]⁺ + C₆H₄O₂²⁻ ⇌ [Y(C₆H₄O₂)₂(H₂O)₄]⁻ + 2 H₂O.", "ωB97M-V": 7.9, "PBE0-D3(BJ)": 7.7, "r²SCAN-D4": 6.7}], "agreement": {"margin": 0.5, "all methods": {"on_each_member's_sign": {"agree": 2, "disagree": 0}, "on_each_pair's_order": {"agree": 1, "disagree": 0}}, "PBE0-D3(BJ) against ωB97M-V": {"on_each_member's_sign": {"agree": 2, "disagree": 0}, "on_each_pair's_order": {"agree": 1, "disagree": 0}, "mean_difference": 0.05, "mean_absolute_difference_as_percent_of_the_mean_size": 2.0, "mean_absolute_difference_in_changes_between_members_as_percent_of_their_mean_size": 5.3}, "r²SCAN-D4 against ωB97M-V": {"on_each_member's_sign": {"agree": 2, "disagree": 0}, "on_each_pair's_order": {"agree": 1, "disagree": 0}, "mean_difference": -1.2, "mean_absolute_difference_as_percent_of_the_mean_size": 9.5, "mean_absolute_difference_in_changes_between_members_as_percent_of_their_mean_size": 0.0}}}, {"quantity": "log₁₀ K of binding, with no outer waters", "methods_and_checks": ["Single points in def2-TZVPD and SMD water, with any CCSD(T) in a local approximation (DLPNO) and near its basis limit, on B3LYP-D4's structures and vibrations of the lowest forms that a learned potential proposed, at 25 °C. Each species' form was chosen by ωB97M-V, allowing for outer waters, and so needn't be its lowest without them, or in another method. Against 553 binding constants that were measured, or follow from measured constants, ωB97M-V's values with no outer waters were 9.3 powers of ten off on average (185% of their mean size), with a mean error of +9.3. The other methods' average misses were: PBE0-D3(BJ) 10.0, r²SCAN-D4 10.1, LC-ωPBE-D3(BJ) 10.4, CCSD(T) 9.1 (on 188). Between like-charged cases that differ only in the ion or the ligand, the 2741 changes were off by 121% of their measured mean size, and 93% of the 1754 of a power of ten or more had the right sign. Within one oxidation state, the 2708 changes were off by 120% of their measured mean size, and 93% of the 1736 of a power of ten or more had the right sign. The check of ωB97M-V, whose marks were 2 powers of ten, 50% and 85%, was missed."], "members": [{"member": "n = 1", "note": "[Y(H₂O)₈]³⁺ + C₆H₄O₂²⁻ ⇌ [Y(C₆H₄O₂)(H₂O)₇]⁺ + H₂O.", "ωB97M-V": 23.9, "PBE0-D3(BJ)": 23.3, "r²SCAN-D4": 24.1, "LC-ωPBE-D3(BJ)": 23.2}, {"member": "n = 2", "note": "[Y(C₆H₄O₂)(H₂O)₇]⁺ + C₆H₄O₂²⁻ ⇌ [Y(C₆H₄O₂)₂(H₂O)₄]⁻ + 3 H₂O.", "ωB97M-V": 22.1, "PBE0-D3(BJ)": 22.8, "r²SCAN-D4": 21.5, "LC-ωPBE-D3(BJ)": 23.3}], "agreement": {"margin": 0.5, "all methods": {"on_each_member's_sign": {"agree": 2, "disagree": 0}, "on_each_pair's_order": {"agree": 0, "disagree": 0, "too_close_to_tell": 1}}, "PBE0-D3(BJ) against ωB97M-V": {"on_each_member's_sign": {"agree": 2, "disagree": 0}, "on_each_pair's_order": {"agree": 0, "disagree": 0, "too_close_to_tell": 1}, "mean_difference": 0.05, "mean_absolute_difference_as_percent_of_the_mean_size": 2.8, "mean_absolute_difference_in_changes_between_members_as_percent_of_their_mean_size": 72.2}, "r²SCAN-D4 against ωB97M-V": {"on_each_member's_sign": {"agree": 2, "disagree": 0}, "on_each_pair's_order": {"agree": 1, "disagree": 0}, "mean_difference": -0.2, "mean_absolute_difference_as_percent_of_the_mean_size": 1.7, "mean_absolute_difference_in_changes_between_members_as_percent_of_their_mean_size": 44.4}, "LC-ωPBE-D3(BJ) against ωB97M-V": {"on_each_member's_sign": {"agree": 2, "disagree": 0}, "on_each_pair's_order": {"agree": 0, "disagree": 0, "too_close_to_tell": 1}, "mean_difference": 0.25, "mean_absolute_difference_as_percent_of_the_mean_size": 4.1, "mean_absolute_difference_in_changes_between_members_as_percent_of_their_mean_size": 105.6}}}, {"quantity": "the product's shortest bond from the centre to that ligand, in Å", "methods_and_checks": ["B3LYP-D4 in C-PCM water, with no outer waters. Each species' form was chosen by ωB97M-V, allowing for outer waters, and so needn't be its lowest without them, or in another method."], "members": [{"member": "n = 1", "note": "In [Y(C₆H₄O₂)(H₂O)₇]⁺.", "B3LYP-D4": 2.292}, {"member": "n = 2", "note": "In [Y(C₆H₄O₂)₂(H₂O)₄]⁻.", "B3LYP-D4": 2.262}]}]}